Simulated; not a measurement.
{"formula": "AcNpN2I", "space_group": "P2_1/m", "property": "Mössbauer parameters", "of": {"nucleus": "237Np"}, "method": {"name": "r²SCAN+rVV10", "program": "dft", "known_error": "In our tests its isomer shifts missed 6 measured ones by 6 mm/s on average, of a range of 92."}, "notes": ["The parameters are for atoms at rest. They are calculated with harder PAW data than usual. Velocities are for the γ ray of 59.54 keV. The coupling is eQVzz, for the ground level's tabulated quadrupole moment Q of +3886 mb (Stone, IAEA, INDC(NDS)-0833, 2021).", "The isomer shift is against NpAl₂, from the density at the nucleus by a straight line that is fitted to the measured shifts of 6 sites. So few sites, of which only one is in a metal, make the known error itself unsure. The one of Np(VI) was missed by 16 mm/s when it was left out of the fit. We haven't compared this nucleus's calculated couplings with measured ones.", "Spin–orbit coupling is left out, which can move the gradients at and beside Np and I. In our tests it moved some heavy elements' by next to nothing, and Bi's in Bi₂Se₃ by over half.", "The gradients are those of the magnetic state, whose order, uneven filling of the orbitals or slight distortion can give a site a gradient or an asymmetry that the structure's symmetry forbids.", "The remaining notes are on the crystal's structure and ground state.", "A partly filled 5f shell has several states in r²SCAN, and a calculation can end in one that is up to 0.1 eV per atom above the lowest, with another gap and another ranking of the magnetic orders.", "The ground state's moments on neptunium are the spins alone, without the orbital moments that spin–orbit coupling brings. The real moments on neptunium, and their order, may be quite different, or they may vanish.", "r²SCAN puts the filled 5f levels of neptunium too high and the empty ones too low, so the real gap may be much wider than r²SCAN's, as it was by 1.5 to 2 eV in our tests of three dioxides.", "With spin–orbit coupling a gap in r²SCAN+rVV10 is usually too narrow, so it needn't be nearer the real one than the gap without.", "r²SCAN+rVV10 can choose the wrong magnetic order, or give one to a crystal that really has none."], "values": {"sites": {"Np": {"isomer_shift_mm_per_s": -13, "quadrupole_coupling_mm_per_s": null}}}, "structure": {"cell": {"a": 7.577, "b": 4.225, "c": 8.218, "beta": 106.36}, "sites": [["Ac", "2e", 0.1735, 0.25, 0.4237], ["Np", "2e", 0.1291, 0.25, 0.9072], ["N", "2e", 0.9906, 0.25, 0.1076], ["N", "2e", 0.9993, 0.25, 0.642], ["I", "2e", 0.5444, 0.25, 0.2341]], "relaxed_in": "r²SCAN+rVV10", "starting_structure": "a calculated one from the Alexandria database"}, "ground_state": {"method": "r²SCAN+rVV10", "program": "dft", "energy_above_hull_meV_per_atom": 3, "magnetic_order": "antiferromagnetic"}, "notes_on_the_results": {"notes": ["At Np the calculation gives a quadrupole coupling eQVzz of +82.41 mm/s, from Vzz = +42.1 at 66° to its shortest bond (to N) and η = 0.05, with Vzz in 10²¹ V/m².", "No quadrupole coupling is given as a value, since the f shell may be partly filled, and this calculation can't be relied on for which of its orbitals are filled.", "No hyperfine field is given, since at Np it usually comes mostly from the 5f electrons' orbital moment, which needs spin–orbit coupling."]}, "run_times": {"this_property": ["r²SCAN+rVV10 single point with electric field gradients (20 atoms, 96 k-points, spin-polarised, 800 eV cutoff): 6.1 min on 16 vCPUs (Intel Xeon)."]}}